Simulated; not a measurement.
{"formula": "PdSi2", "space_group": "Cmce", "property": "electric field gradients and quadrupole couplings", "method": {"name": "r²SCAN", "program": "our DFT code", "known_error": "In our tests on 74 crystals, 83 quadrupole couplings of various elements lay typically 10% from the measured ones, and within 25% four times in five, though small ones can be far off."}, "notes": ["The gradients are for atoms at rest. Vzz is the tensor's principal value of largest size. A coupling is the size of eQVzz/h, for the isotope's tabulated quadrupole moment Q (Stone, IAEA, INDC(NDS)-0833, 2021). A site's number counts its element's sites in the structure's order.", "The gradient at Pd is what is left of large parts that cancel. In our repeats of gradients over 0.3 × 10²¹ V/m² that passed our other checks, our DFT code's and VASP's sizes differed by over a quarter at 3 of 36 sites of Pd and 12 of 55 of Pt."], "caution": "Some of these results are doubtful; see the notes after them.", "values": {"sites": {"Pd": {"Vzz_1e21_V_per_m2": -1.4, "asymmetry": 0.54, "Vzz_axis": "along a (towards a neighbouring Pd)", "isotope": "105Pd", "quadrupole_coupling_size_MHz": 22.4, "highest_NQR_line_MHz": 6.39}, "Si1": {"Vzz_1e21_V_per_m2": 0.31, "asymmetry": 0.95}, "Si2": {"Vzz_1e21_V_per_m2": 2.91, "asymmetry": 0.83}}}, "structure": {"cell": {"a": 11.125, "b": 5.776, "c": 5.762}, "sites": [["Pd", "8d", 0.1207, 0, 0], ["Si", "8e", 0.25, 0.2428, 0.25], ["Si", "8f", 0, 0.1469, 0.3523]], "relaxed_in": "r²SCAN", "starting_structure": "a guess, made by putting other elements into a known structure and scaling its cell"}, "ground_state": {"method": "r²SCAN", "program": "our DFT code", "energy_above_hull_meV_per_atom": 222, "magnetic_order": "none"}, "notes_on_the_results": {"notes": ["By Löwdin's projections, Pd's d orbitals hold 9.17 electrons, and dxy + dx²−y² − (dxz + dyz)/2 − dz² is −0.03, with z along the axis of Vzz. These counts move charge from anions to cations, so they compare only between sites with like neighbours, and to about 0.03 electron. A positive imbalance makes Vzz more positive, but uneven p orbitals, which aren't counted, often outweigh it.", "At Si1 and Si2, a coarser mesh of k-points may change the gradient by up to a quarter, or by 0.04 × 10²¹ V/m² where it is small.", "Where the asymmetry is near 1, Vzz's sign and axis say little."]}, "run_times": {"this_property": ["Our DFT code, r²SCAN single point with electric field gradients (12 atoms, 1,024 k-points): 9 s on 16 vCPUs (AMD EPYC).", "Our DFT code, r²SCAN single point with electric field gradients (12 atoms, 432 k-points): 15 s on 4 vCPUs (AMD EPYC).", "Our DFT code, r²SCAN single point (12 atoms, 432 k-points): 21 s on 4 vCPUs (AMD EPYC).", "Together these used 4.8 vCPU-minutes."]}}